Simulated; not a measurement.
{"series": "The step along [001] between (110) terraces, on the (430) faces of fcc crystals", "what_changes": "the crystal", "about": "These values are gathered from the members' own records, and the series may have further members that aren't given here. A pair of members is compared in the methods that have both. The methods disagree on it if two put it in opposite orders, each by more than any stated margin, and it's otherwise too close to tell if one is within that margin. Signs are counted likewise. A percentage is null where the mean size is within the margin. Agreement between methods doesn't show that they're right.", "quantities": [{"quantity": "the step's energy, in meV/Å", "methods_and_checks": [{"for": ["Cu", "Rh"], "about": "Single points in VASP on PBEsol's structures, each stretched to the method's own bulk lattice, at 0 K and with no reconstruction. The slabs are about 18 Å thick, with 0.3 eV of smearing. The method missed our check against 13 measured step energies: r²SCAN+rVV10 was within 20% on Cu, Ag, Pt and Pb, but far off on TiN(111) and Nb(110). Its dipoles were 28% and 76% under two measured ones."}, {"for": ["Ir"], "about": "Single points in VASP on PBEsol's structures, each stretched to the method's own bulk lattice, at 0 K and with no reconstruction. The slabs are about 24 Å thick, with 0.3 eV of smearing. The method missed our check against 13 measured step energies: r²SCAN+rVV10 was within 20% on Cu, Ag, Pt and Pb, but far off on TiN(111) and Nb(110). Its dipoles were 28% and 76% under two measured ones."}], "members": [{"member": "Cu", "note": "The thinner slab moves PBEsol's dipole of 0.023 debye by 0.016, so the dipoles are only rough.", "r²SCAN+rVV10": 47.9, "PBEsol": 45.6, "RPBE": 31.8, "LDA": 49.1}, {"member": "Ir", "note": "The thinner slab moves PBEsol's dipole of -0.006 debye by 0.021, so the dipoles are only rough.", "r²SCAN+rVV10": 87.6, "PBEsol": 87.9, "RPBE": 72.5, "LDA": 90.3}, {"member": "Rh", "note": "A numerical check moves PBEsol's 289 meV by 34 meV, so the values may be off by about as much. In r²SCAN+rVV10, spin lowers the thinner slab by 49 meV for each period of step, so that method's values, which are without spin, aren't of its lowest state. The other methods weren't tried with spin. The thinner slab moves PBEsol's dipole of 0.022 debye by 0.044, so the dipoles are only rough.", "r²SCAN+rVV10": 77.2, "PBEsol": 76.5, "RPBE": 61.4, "LDA": 80.4}], "agreement": {"margin": 3.0, "all methods": {"on_each_member's_sign": {"agree": 3, "disagree": 0}, "on_each_pair's_order": {"agree": 3, "disagree": 0}}, "PBEsol against r²SCAN+rVV10": {"on_each_member's_sign": {"agree": 3, "disagree": 0}, "on_each_pair's_order": {"agree": 3, "disagree": 0}, "mean_difference": -0.9, "mean_absolute_difference_as_percent_of_the_mean_size": 1.6, "mean_absolute_difference_in_changes_between_members_as_percent_of_their_mean_size": 6.5}, "RPBE against r²SCAN+rVV10": {"on_each_member's_sign": {"agree": 3, "disagree": 0}, "on_each_pair's_order": {"agree": 3, "disagree": 0}, "mean_difference": -15.7, "mean_absolute_difference_as_percent_of_the_mean_size": 22.1, "mean_absolute_difference_in_changes_between_members_as_percent_of_their_mean_size": 2.5}, "LDA against r²SCAN+rVV10": {"on_each_member's_sign": {"agree": 3, "disagree": 0}, "on_each_pair's_order": {"agree": 3, "disagree": 0}, "mean_difference": 2.37, "mean_absolute_difference_as_percent_of_the_mean_size": 3.3, "mean_absolute_difference_in_changes_between_members_as_percent_of_their_mean_size": 5.0}}}, {"quantity": "the step's dipole, in debye for each period", "methods_and_checks": [{"for": ["Cu", "Rh"], "about": "Single points in VASP on PBEsol's structures, each stretched to the method's own bulk lattice, at 0 K and with no reconstruction. The slabs are about 18 Å thick, with 0.3 eV of smearing. The method missed our check against 13 measured step energies: r²SCAN+rVV10 was within 20% on Cu, Ag, Pt and Pb, but far off on TiN(111) and Nb(110). Its dipoles were 28% and 76% under two measured ones."}, {"for": ["Ir"], "about": "Single points in VASP on PBEsol's structures, each stretched to the method's own bulk lattice, at 0 K and with no reconstruction. The slabs are about 24 Å thick, with 0.3 eV of smearing. The method missed our check against 13 measured step energies: r²SCAN+rVV10 was within 20% on Cu, Ag, Pt and Pb, but far off on TiN(111) and Nb(110). Its dipoles were 28% and 76% under two measured ones."}], "members": [{"member": "Cu", "note": "The thinner slab moves PBEsol's dipole of 0.023 debye by 0.016, so the dipoles are only rough.", "r²SCAN+rVV10": 0.024, "PBEsol": 0.023, "RPBE": 0.023, "LDA": 0.023}, {"member": "Ir", "note": "The thinner slab moves PBEsol's dipole of -0.006 debye by 0.021, so the dipoles are only rough.", "r²SCAN+rVV10": -0.013, "PBEsol": -0.006, "RPBE": -0.009, "LDA": -0.005}, {"member": "Rh", "note": "A numerical check moves PBEsol's 289 meV by 34 meV, so the values may be off by about as much. In r²SCAN+rVV10, spin lowers the thinner slab by 49 meV for each period of step, so that method's values, which are without spin, aren't of its lowest state. The other methods weren't tried with spin. The thinner slab moves PBEsol's dipole of 0.022 debye by 0.044, so the dipoles are only rough.", "r²SCAN+rVV10": 0.012, "PBEsol": 0.022, "RPBE": 0.015, "LDA": 0.024}], "agreement": {"margin": 0.02, "all methods": {"on_each_member's_sign": {"agree": 1, "disagree": 0, "too_close_to_tell": 2}, "on_each_pair's_order": {"agree": 2, "disagree": 0, "too_close_to_tell": 1}}, "PBEsol against r²SCAN+rVV10": {"on_each_member's_sign": {"agree": 1, "disagree": 0, "too_close_to_tell": 2}, "on_each_pair's_order": {"agree": 2, "disagree": 0, "too_close_to_tell": 1}, "mean_difference": 0.00533, "mean_absolute_difference_as_percent_of_the_mean_size": null, "mean_absolute_difference_in_changes_between_members_as_percent_of_their_mean_size": 29.7}, "RPBE against r²SCAN+rVV10": {"on_each_member's_sign": {"agree": 1, "disagree": 0, "too_close_to_tell": 2}, "on_each_pair's_order": {"agree": 2, "disagree": 0, "too_close_to_tell": 1}, "mean_difference": 0.002, "mean_absolute_difference_as_percent_of_the_mean_size": null, "mean_absolute_difference_in_changes_between_members_as_percent_of_their_mean_size": 13.5}, "LDA against r²SCAN+rVV10": {"on_each_member's_sign": {"agree": 1, "disagree": 0, "too_close_to_tell": 2}, "on_each_pair's_order": {"agree": 2, "disagree": 0, "too_close_to_tell": 1}, "mean_difference": 0.00633, "mean_absolute_difference_as_percent_of_the_mean_size": null, "mean_absolute_difference_in_changes_between_members_as_percent_of_their_mean_size": 35.1}}}]}